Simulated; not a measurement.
{"formula": "BaV6O11", "space_group": "P6_3/mmc", "property": "the elastic constants, and the bulk, shear and Young's moduli", "method": {"name": "small strains, starting from the crystal as relaxed in SCAN", "program": "VASP 6.6.1", "run_in": "SCAN", "as_run": ["VASP strained the relaxed crystal, in SCAN."], "in_general": "The cell is strained slightly along each independent direction, its atoms are relaxed, and the elastic constants are read from the stresses, in the ground state's own method and magnetic order. The moduli are Hill's means for a dense polycrystal at 0 K. They say how a perfect crystal gives at first, and nothing of when it yields or breaks. Our DFT code, VASP or ABINIT gives the forces and stresses, and our own scripts fit the constants to them. Outside our DFT code they also relax the atoms, and they correct VASP's stress for its cutoff.", "caveats": ["The ground state's runs didn't search the filling of the open d or f shell, so a state of lower energy, perhaps with a gap, may have been missed."]}, "notes": ["VASP strained the relaxed crystal, in SCAN."], "structure": {"cell": {"a": 5.795, "c": 13.227}, "sites": [["Ba", "2c", "1/3", "2/3", 0.25], ["V", "2d", "1/3", "2/3", 0.75], ["V", "4e", 0, 0, 0.1475], ["V", "6g", 0.5, 0, 0], ["O", "4f", "1/3", "2/3", 0.585], ["O", "6h", 0.8507, 0.7014, 0.25], ["O", "12k", 0.1707, 0.3414, 0.0787]], "relaxed_in": "SCAN", "starting_structure": "a calculated one from the Materials Project"}, "values": {"bulk_modulus_in_GPa": null, "shear_modulus_in_GPa": null, "Young's_modulus_in_GPa": null}, "notes_on_the_results": {"notes": ["Stiffness: no result. A strained cell's calculation didn't finish."]}, "run_times": {"this_calculation": ["VASP, SCAN single point (36 atoms, 120 k-points, spin-polarised): 90 min on 32 vCPUs (AMD EPYC).", "The learned potential PET-OMat, finite-difference Hessian to precondition DFT's relaxation, 3 runs (36 atoms): 12 to 15 s each on 4 vCPUs (AMD EPYC), summing to 40 s.", "VASP, SCAN relaxation in a fixed cell for the elastic constants, 2 runs (36 atoms, 500 k-points, spin-polarised): 2.4 h (5 steps) and 4.7 h (9 steps) on 32 vCPUs.", "VASP, SCAN relaxation in a fixed cell for the elastic constants, unfinished (36 atoms, 500 k-points, spin-polarised): 13 h on 32 vCPUs (Intel Xeon).", "Together these used 677 vCPU-hours."]}}